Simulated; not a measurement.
{"molecule": "MeSH", "what": "How methanethiol ionises, takes up an electron and breaks into ions, in the gas", "formula": "CH4S", "smiles": "CS", "about": "Each species is calculated as one molecule in vacuum, in its lowest form found. Molecules are chosen to fill series, and some have never been made.", "series": ["The ions of the thiols RSH, in the gas", "Ions by the loss of H from the thiols RSH, in the gas", "Ions by the loss of SH from the thiols RSH, in the gas"], "method": {"program": "PySCF 2.15.1, with density fitting. Our own code converges most of its orbitals, by direct minimisation, moves the atoms, and does some of its sums in a faster order.", "structures": "Relaxed in ωB97X-D3(BJ) and def2-TZVP (def2-SVP on C and H past 12 atoms), with core potentials beyond Kr, and with diffuse s and p functions for an anion. Differences of its forces gave the harmonic vibrations. Hirshfeld's charges and spins rest on spherical, spin-restricted Hartree–Fock atoms in their ground configurations, with fractional fillings.", "search": "A neutral's shapes, conformers and spins were searched with the learned potential OrbMol-v2, and then with DFT. Each ion was relaxed in its likely spins, first in def2-SVP, from the neutral's structure, from forms that the potential proposed and, with up to 8 atoms, from stretched and bent ones. SMe⁺ also started with a hydrogen moved on to the radical's N, O or S. An ion is given in the lowest form that any start reached, even if its bonds changed. Other isomers weren't searched for, and may lie lower.", "energies": "Differences of single points on those structures, with all electrons and scalar relativity (X2C), in x2c-TZVPPall with diffuse s, p and d functions (on H, x2c-TZVPall with a diffuse s). Each electronic state is the lowest found in ωB97X-D3(BJ), and the other methods start from it. Open shells are unrestricted, and so is a singlet where that was found to lower it. The main method is ωB97M-V, whose VV10 term is added after convergence, and B2GP-PLYP is a double hybrid. Each species has the spin that is lowest in ωB97M-V, unless all three other functionals put another lower. PBE0, and r²SCAN more so, tend to spread a hole or an extra electron too widely, which makes such ions too stable. An anion counts only if it holds its electron, in ωB97M-V and at its own structure, since the energy of one that doesn't depends on the basis.", "CCSD(T)": "On BHandHLYP's determinant of the same state, in x2c-QZVPPall with diffuse s to f functions (on H, x2c-TZVPPall with diffuse s and p). The empty orbitals are cut to the natural ones with fillings over about 10⁻⁴, and MP2 adds the rest. The valence is correlated, with the outer core of groups 1 to 12 and the filled d shell of groups 13 and 14. It isn't extrapolated to a complete basis.", "shared_terms": "Every method's value includes the same spin–orbit shift, from two-component X2C with Boettger's screening, in a split-valence basis, with 30% exact and 70% non-collinear Slater exchange, whose spin part is scaled where a transition metal's spin would otherwise change. In tests that scaling itself lowered a state by up to 0.14 eV (2% of an ionisation energy), and which states had it isn't recorded. The shift can also miss much of a degenerate level's lowering, which matters most in small radicals of heavy metals. Adiabatic values and thresholds are for 0 K, with the same unscaled zero-point energies. Vertical ones have none. An affinity is positive where the anion lies below the neutral.", "neutrals_whose_search_was_refined_in_PBE0-D3(BJ)_in_dft": ["MeSH", "SMe", "CH3", "SH"]}, "checks_against_measurements": ["On 58 measured vertical ionisation energies of main-group molecules (all closed-shell, and mostly halides, hydrides and organics), ωB97M-V is off by a mean of 0.14 eV (1.3%), which passes the limit of 3% that was set beforehand, as do its trends. Its mean signed error is -0.7%, and its largest is 0.64 eV. Its differences between related molecules are 8% off, and 123 of the 123 that are clearly not zero have the right sign. The other methods' mean errors are PBE0-D3(BJ) 2.6% on 58, r²SCAN-D4 3.9% on 58, B2GP-PLYP-D3(BJ) 1.5% on 58, CCSD(T) 0.8% on 57.", "On 34 measured adiabatic ionisation energies of main-group molecules (mostly small hydrides, halides and alkyls, and none of Ga, In, Sn or Zn), ωB97M-V is off by a mean of 0.16 eV (1.6%), which passes the limit of 3% that was set beforehand, as do its trends. Its mean signed error is -1.5%, and its largest is 0.49 eV. Its differences between related molecules are 6% off, and 62 of the 63 that are clearly not zero have the right sign. The other methods' mean errors are PBE0-D3(BJ) 2.0% on 52, r²SCAN-D4 2.6% on 52, B2GP-PLYP-D3(BJ) 1.4% on 52, CCSD(T) 0.7% on 52. Cases that ωB97M-V was probably fitted to don't count for it.", "On 16 measured thresholds of dissociative ionisation (of halomethanes, three hydrides and three carbonyls), ωB97M-V is off by a mean of 0.25 eV (2.1%), which passes the limit of 3% that was set beforehand, as do its trends. It had no case like this one, so this counts as unchecked.", "Vertical affinities and the other thresholds have no check of their own."], "check_of_the_search": "120 of these molecules, of up to 25 atoms, were drawn at random and calculated again from other starts, with twice the search. Of 63 main-group ones, 59 kept their ionisation energies and adiabatic affinity within 0.05 eV (about 0.5% of an ionisation energy), and in 1 a value changed by over 0.2 eV or only one search found the ion. Of 57 with a transition metal, 54 kept their ionisation energies and adiabatic affinity within 0.05 eV (about 0.5% of an ionisation energy), and in none a value changed by over 0.2 eV or only one search found the ion.", "check_in_a_second_code": "Psi4 1.11 repeated ωB97M-V's single points for 56 small molecules drawn at random, from its own first guess and with no search for the electronic state. Of 99 adiabatic ionisation energies and affinities, 88 agree within 0.02 eV (about 0.2% of an ionisation energy, or 1% of an affinity), and 9 differ by over 0.1 eV. In 8 of those Psi4's total energies are the higher, as they would be if it stopped in a higher state. The median difference is 0.3 meV. ", "ionisation": {"vertical_ionisation_energy": {"eV": {"ωB97M-V": 9.42, "PBE0-D3(BJ)": 9.32, "r²SCAN-D4": 9.27, "B2GP-PLYP-D3(BJ)": 9.35, "CCSD(T)": 9.48}, "agreement": "They agree on its sign, and span 0.21 eV (2% of ωB97M-V's).", "of_which_eV": {"spin–orbit": 0.0}}, "adiabatic_ionisation_energy": {"eV": {"ωB97M-V": 9.34, "PBE0-D3(BJ)": 9.23, "r²SCAN-D4": 9.18, "B2GP-PLYP-D3(BJ)": 9.28, "CCSD(T)": 9.4}, "agreement": "They agree on its sign, and span 0.22 eV (2% of ωB97M-V's).", "of_which_eV": {"zero-point": -0.04, "spin–orbit": 0.0}}, "the_ion's_relaxation_from_the_neutral's_structure_in_ωB97M-V_eV": -0.04, "the_orbital_that_is_emptied_in_ωB97M-V": {"percent_on": {"S 3p": 92, "H 1s": 6}, "rms_radius_Å": 1.4, "without_that_electron_it_is_a": "doublet"}}, "attachment": {"notes": ["At the neutral's structure, MeSH⁻ isn't bound in these calculations, so no vertical affinity is given.", "No form of MeSH⁻ was found that holds its electron and lies less than 1 eV above MeSH, in ωB97X-D3(BJ) and without zero-point energy."]}, "breaking": {"a_threshold_is": "The least energy that an electron has to bring, for two parts at rest in their lowest forms. An ion can appear later than that, since no barrier or rate of breaking is calculated, and attachment happens only at the molecule's resonances, which aren't calculated either. A negative threshold means that the step gives out energy. To break a bond into neutrals or an ion pair, an electron usually has to excite the molecule first, which can take several eV more than the energy given. Only the breaks that are listed were calculated, and another, such as one within a ligand or the loss of H2 or HX, may need less.", "breaks": [{"parts": [{"species": "SMe", "name": "methanethiyl radical", "spins": {"SMe": "doublet", "SMe⁺": "singlet", "SMe⁻": "singlet"}, "in_ωB97M-V_eV": {"adiabatic ionisation energy, to SMe⁺ (rearranged)": 7.86, "adiabatic electron affinity": 1.8}, "notes": ["SMe⁺ has 1 stretched or broken C–H bond (2.25 Å) and 1 new S–H contact at a bonding distance (1.35 Å).", "In the search's def2-SVP, the lowest form with the neutral's bonds is a triplet 1.2 eV higher, which may not be a minimum."]}, {"species": "H", "name": "hydrogen atom", "spins": {"H": "doublet", "H⁺": "singlet", "H⁻": "singlet"}, "in_ωB97M-V_eV": {"adiabatic ionisation energy": 13.45, "adiabatic electron affinity": 0.76}}], "thresholds": [{"bond dissociation energy at 0 K": "MeSH → SMe + H", "eV": {"ωB97M-V": 3.66, "PBE0-D3(BJ)": 3.54, "r²SCAN-D4": 3.54, "B2GP-PLYP-D3(BJ)": 3.55, "CCSD(T)": 3.66}, "agreement": "They agree on its sign, and span 0.12 eV (3% of ωB97M-V's).", "of_which_eV": {"zero-point": -0.29, "spin–orbit": -0.01}}, {"dissociative ionisation": "e⁻ + MeSH → SMe⁺ (rearranged) + H + 2 e⁻", "eV": {"ωB97M-V": 11.52, "PBE0-D3(BJ)": 11.55, "r²SCAN-D4": 11.53, "B2GP-PLYP-D3(BJ)": 11.46, "CCSD(T)": 11.54}, "agreement": "They agree on its sign, and span 0.09 eV (1% of ωB97M-V's).", "of_which_eV": {"zero-point": -0.3, "spin–orbit": 0.0}, "dissociation_energy_of_MeSH⁺_into_these_in_ωB97M-V_eV": 2.18}, {"dissociative ionisation": "e⁻ + MeSH → SMe + H⁺ + 2 e⁻", "eV": {"ωB97M-V": 17.11, "PBE0-D3(BJ)": 17.18, "r²SCAN-D4": 17.15, "B2GP-PLYP-D3(BJ)": 17.13, "CCSD(T)": 17.26}, "agreement": "They agree on its sign, and span 0.15 eV (1% of ωB97M-V's).", "of_which_eV": {"zero-point": -0.29, "spin–orbit": -0.01}, "dissociation_energy_of_MeSH⁺_into_these_in_ωB97M-V_eV": 7.77}, {"dissociative attachment": "e⁻ + MeSH → SMe⁻ + H", "eV": {"ωB97M-V": 1.86, "PBE0-D3(BJ)": 1.85, "r²SCAN-D4": 1.85, "B2GP-PLYP-D3(BJ)": 1.82, "CCSD(T)": 1.86}, "agreement": "They agree on its sign, and span 0.04 eV (2% of ωB97M-V's).", "of_which_eV": {"zero-point": -0.28, "spin–orbit": 0.0}}, {"dissociative attachment": "e⁻ + MeSH → SMe + H⁻", "eV": {"ωB97M-V": 2.9, "PBE0-D3(BJ)": 2.96, "r²SCAN-D4": 2.87, "B2GP-PLYP-D3(BJ)": 3.04, "CCSD(T)": 2.94}, "agreement": "They agree on its sign, and span 0.17 eV (6% of ωB97M-V's).", "of_which_eV": {"zero-point": -0.29, "spin–orbit": -0.01}}, {"ion pair": "e⁻ + MeSH → SMe⁺ (rearranged) + H⁻ + e⁻", "eV": {"ωB97M-V": 10.76, "PBE0-D3(BJ)": 10.96, "r²SCAN-D4": 10.85, "B2GP-PLYP-D3(BJ)": 10.95, "CCSD(T)": 10.82}, "agreement": "They agree on its sign, and span 0.20 eV (2% of ωB97M-V's).", "of_which_eV": {"zero-point": -0.3, "spin–orbit": 0.0}}]}, {"parts": [{"species": "CH3", "name": "methyl radical", "spins": {"CH3": "doublet", "CH3⁺": "singlet", "CH3⁻": "singlet"}, "in_ωB97M-V_eV": {"adiabatic ionisation energy": 9.74, "adiabatic electron affinity": 0.05}}, {"species": "SH", "name": "sulfanyl radical", "spins": {"SH": "doublet", "SH⁺": "triplet", "SH⁻": "singlet"}, "in_ωB97M-V_eV": {"adiabatic ionisation energy": 10.39, "adiabatic electron affinity": 2.27}}], "thresholds": [{"bond dissociation energy at 0 K": "MeSH → CH3 + SH", "eV": {"ωB97M-V": 3.17, "PBE0-D3(BJ)": 3.11, "r²SCAN-D4": 2.92, "B2GP-PLYP-D3(BJ)": 3.02, "CCSD(T)": 3.1}, "agreement": "They agree on its sign, and span 0.25 eV (8% of ωB97M-V's).", "of_which_eV": {"zero-point": -0.28, "spin–orbit": -0.03}}, {"dissociative ionisation": "e⁻ + MeSH → CH3⁺ + SH + 2 e⁻", "eV": {"ωB97M-V": 12.9, "PBE0-D3(BJ)": 13.1, "r²SCAN-D4": 13.07, "B2GP-PLYP-D3(BJ)": 12.8, "CCSD(T)": 12.9}, "agreement": "They agree on its sign, and span 0.30 eV (2% of ωB97M-V's).", "of_which_eV": {"zero-point": -0.24, "spin–orbit": -0.03}, "dissociation_energy_of_MeSH⁺_into_these_in_ωB97M-V_eV": 3.56}, {"dissociative ionisation": "e⁻ + MeSH → CH3 + SH⁺ + 2 e⁻", "eV": {"ωB97M-V": 13.55, "PBE0-D3(BJ)": 13.47, "r²SCAN-D4": 13.29, "B2GP-PLYP-D3(BJ)": 13.31, "CCSD(T)": 13.44}, "agreement": "They agree on its sign, and span 0.26 eV (2% of ωB97M-V's).", "of_which_eV": {"zero-point": -0.29, "spin–orbit": 0.0}, "dissociation_energy_of_MeSH⁺_into_these_in_ωB97M-V_eV": 4.22}, {"dissociative attachment": "e⁻ + MeSH → CH3⁻ + SH", "eV": {"ωB97M-V": 3.11, "PBE0-D3(BJ)": 3.18, "r²SCAN-D4": 3.05, "B2GP-PLYP-D3(BJ)": 3.07, "CCSD(T)": 3.04}, "agreement": "They agree on its sign, and span 0.14 eV (5% of ωB97M-V's).", "of_which_eV": {"zero-point": -0.31, "spin–orbit": -0.03}}, {"dissociative attachment": "e⁻ + MeSH → CH3 + SH⁻", "eV": {"ωB97M-V": 0.9, "PBE0-D3(BJ)": 0.92, "r²SCAN-D4": 0.71, "B2GP-PLYP-D3(BJ)": 0.85, "CCSD(T)": 0.85}, "agreement": "They agree on its sign, and span 0.21 eV (23% of ωB97M-V's).", "of_which_eV": {"zero-point": -0.29, "spin–orbit": 0.0}}, {"ion pair": "e⁻ + MeSH → CH3⁺ + SH⁻ + e⁻", "eV": {"ωB97M-V": 10.64, "PBE0-D3(BJ)": 10.91, "r²SCAN-D4": 10.86, "B2GP-PLYP-D3(BJ)": 10.62, "CCSD(T)": 10.66}, "agreement": "They agree on its sign, and span 0.29 eV (3% of ωB97M-V's).", "of_which_eV": {"zero-point": -0.25, "spin–orbit": 0.0}}]}, {"parts": [{"species": "CH2SH", "name": "sulfanylmethyl radical", "spins": {"CH2SH": "doublet", "CH2SH⁺": "singlet", "CH2SH⁻": "singlet"}, "in_ωB97M-V_eV": {"adiabatic ionisation energy": 7.51, "adiabatic electron affinity": 0.54}}, {"species": "H", "name": "hydrogen atom", "spins": {"H": "doublet", "H⁺": "singlet", "H⁻": "singlet"}, "in_ωB97M-V_eV": {"adiabatic ionisation energy": 13.45, "adiabatic electron affinity": 0.76}}], "thresholds": [{"bond dissociation energy at 0 K": "MeSH → CH2SH + H", "eV": {"ωB97M-V": 4.01, "PBE0-D3(BJ)": 3.87, "r²SCAN-D4": 3.8, "B2GP-PLYP-D3(BJ)": 3.94, "CCSD(T)": 4.03}, "agreement": "They agree on its sign, and span 0.23 eV (6% of ωB97M-V's).", "of_which_eV": {"zero-point": -0.4, "spin–orbit": 0.0}}, {"dissociative ionisation": "e⁻ + MeSH → CH2SH⁺ + H + 2 e⁻", "eV": {"ωB97M-V": 11.52, "PBE0-D3(BJ)": 11.55, "r²SCAN-D4": 11.53, "B2GP-PLYP-D3(BJ)": 11.46, "CCSD(T)": 11.54}, "agreement": "They agree on its sign, and span 0.09 eV (1% of ωB97M-V's).", "of_which_eV": {"zero-point": -0.3, "spin–orbit": 0.0}, "dissociation_energy_of_MeSH⁺_into_these_in_ωB97M-V_eV": 2.18}, {"dissociative ionisation": "e⁻ + MeSH → CH2SH + H⁺ + 2 e⁻", "eV": {"ωB97M-V": 17.46, "PBE0-D3(BJ)": 17.5, "r²SCAN-D4": 17.4, "B2GP-PLYP-D3(BJ)": 17.51, "CCSD(T)": 17.63}, "agreement": "They agree on its sign, and span 0.23 eV (1% of ωB97M-V's).", "of_which_eV": {"zero-point": -0.4, "spin–orbit": 0.0}, "dissociation_energy_of_MeSH⁺_into_these_in_ωB97M-V_eV": 8.13}, {"dissociative attachment": "e⁻ + MeSH → CH2SH⁻ + H", "eV": {"ωB97M-V": 3.47, "PBE0-D3(BJ)": 3.42, "r²SCAN-D4": 3.39, "B2GP-PLYP-D3(BJ)": 3.46, "CCSD(T)": 3.47}, "agreement": "They agree on its sign, and span 0.08 eV (2% of ωB97M-V's).", "of_which_eV": {"zero-point": -0.41, "spin–orbit": 0.0}}, {"dissociative attachment": "e⁻ + MeSH → CH2SH + H⁻", "eV": {"ωB97M-V": 3.25, "PBE0-D3(BJ)": 3.28, "r²SCAN-D4": 3.12, "B2GP-PLYP-D3(BJ)": 3.43, "CCSD(T)": 3.3}, "agreement": "They agree on its sign, and span 0.31 eV (10% of ωB97M-V's).", "of_which_eV": {"zero-point": -0.4, "spin–orbit": 0.0}}, {"ion pair": "e⁻ + MeSH → CH2SH⁺ + H⁻ + e⁻", "eV": {"ωB97M-V": 10.76, "PBE0-D3(BJ)": 10.96, "r²SCAN-D4": 10.85, "B2GP-PLYP-D3(BJ)": 10.95, "CCSD(T)": 10.82}, "agreement": "They agree on its sign, and span 0.20 eV (2% of ωB97M-V's).", "of_which_eV": {"zero-point": -0.3, "spin–orbit": 0.0}}]}], "notes": ["In ωB97M-V the lowest dissociative ionisation here is e⁻ + MeSH → SMe⁺ (rearranged) + H + 2 e⁻, at 11.52 eV. It's the lowest in the other methods too.", "Of the thresholds given, the lowest whose ion keeps its own bonds is e⁻ + MeSH → CH2SH⁺ + H + 2 e⁻, at 11.52 eV.", "In ωB97M-V the lowest dissociative attachment here is e⁻ + MeSH → CH3 + SH⁻, at 0.90 eV. It's the lowest in the other methods too."]}, "structures": [{"species": "MeSH", "spin": "singlet", "in_ωB97X-D3(BJ)": {"parts": [{"part": "CH3", "count": 1, "distances_Å": {"C–H": [1.09, 1.09, 1.09]}, "Hirshfeld_charge_e": 0.03}, {"part": "SH", "count": 1, "distances_Å": {"C–S": 1.809, "S–H": 1.338}, "Hirshfeld_charge_e": -0.03}], "zero_point_energy_eV": 1.267, "harmonic_wavenumbers_cm⁻¹": "245 747 815 986 1113 1378 1484 1498 2756 3082 3171 3171", "atoms_Å": "C 0.000 0.000 0.000; S 1.661 -0.614 -0.367; H -0.161 0.990 -0.426; H -0.695 -0.698 -0.467; H -0.190 0.016 1.073; H 2.339 0.347 0.272"}}, {"species": "MeSH⁺", "spin": "doublet", "⟨S²⟩_in_ωB97M-V": 0.75, "starts_relaxed": {"by the learned potential": 32, "by DFT": 8}, "in_ωB97X-D3(BJ)": {"parts": [{"part": "CH3", "count": 1, "distances_Å": {"C–H": [1.089, 1.097, 1.097]}, "Hirshfeld_charge_e": 0.31, "Hirshfeld_spin": 0.13}, {"part": "SH", "count": 1, "distances_Å": {"C–S": 1.768, "S–H": 1.353}, "Hirshfeld_charge_e": 0.69, "Hirshfeld_spin": 0.87}], "zero_point_energy_eV": 1.232, "harmonic_wavenumbers_cm⁻¹": "221 734 802 829 1108 1330 1416 1434 2669 3030 3103 3197", "atoms_Å": "C 0.000 0.000 0.000; S 1.459 -0.938 -0.343; H -0.027 0.864 -0.676; H -0.862 -0.649 -0.146; H 0.056 0.369 1.032; H 2.378 0.026 -0.104"}}], "run_times": ["ωB97X-D3(BJ) relaxations of a neutral species, with its vibrations, and its single points in four functionals and with spin–orbit coupling, and its ions at that structure, its Hartree–Fock orbitals and its dipole in small fields, in PySCF, 6 runs (1 to 6 atoms): 6 to 114 s each on 4 vCPUs (AMD EPYC).", "CCSD(T) in a quadruple-zeta basis, in PySCF, 17 runs (1 to 6 atoms): 4 to 41 s each on 4 vCPUs (AMD EPYC).", "search over the ions' shapes, conformers and spins, with the learned potential OrbMol-v2, 4 runs (4 to 6 atoms): 24 to 34 s each on 4 vCPUs (AMD EPYC).", "ωB97X-D3(BJ) relaxations of a cation, with its vibrations, and its single points in four functionals and with spin–orbit coupling, in PySCF, 6 runs (1 to 6 atoms): 4 to 112 s each on 4 vCPUs (AMD EPYC).", "ωB97X-D3(BJ) relaxations of an anion, in PySCF (6 atoms): 168 s on 4 vCPUs (AMD EPYC).", "ωB97X-D3(BJ) relaxations of an anion, with its vibrations, and its single points in four functionals and with spin–orbit coupling, in PySCF, 5 runs (1 to 5 atoms): 4 to 125 s each on 4 vCPUs (AMD EPYC).", "search over shapes, conformers and spins, with the learned potential OrbMol-v2 (5 atoms): 14 s on 4 vCPUs (AMD EPYC)."]}